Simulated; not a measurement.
{"formula": "MnC16N8H14", "space_group": "P2_1/c", "property": "a calculation that gave no result", "of": {"calculation": "magnetocrystalline anisotropy", "settings": {"functional": "r2SCAN", "self-consistent": false}}, "method": {"name": "magnetocrystalline anisotropy, for the crystal as relaxed in r²SCAN+rVV10", "program": "dft"}, "notes": ["The remaining notes are on the crystal's structure and ground state.", "Without a U, the gap in r²SCAN+rVV10 of a compound with moments on an open d shell can be several times too narrow.", "r²SCAN+rVV10 can choose the wrong magnetic order, or give one to a crystal that really has none."], "caution": "The crystal's structure or ground state is in some doubt; see the notes after the results.", "structure": {"cell": {"a": 8.342, "b": 13.992, "c": 7.32, "beta": 103.71}, "sites": [["Mn", "2a", 0, 0, 0], ["C", "4e", 0.0877, 0.2185, -0.019], ["C", "4e", 0.1674, 0.5755, 0.9361], ["C", "4e", 0.2075, 0.595, 0.2521], ["C", "4e", 0.1743, 0.1968, 0.521], ["C", "4e", 0.3128, 0.1307, 0.1303], ["C", "4e", 0.3382, 0.1986, 0.6235], ["C", "4e", 0.4074, 0.2123, 0.1775], ["C", "4e", 0.435, 0.1086, 0.6739], ["N", "4e", 0.1166, 0.5406, 0.7887], ["N", "4e", 0.1949, 0.5785, 0.405], ["N", "4e", 0.1547, 0.1329, 0.0352], ["N", "4e", 0.2313, 0.6197, 0.0907], ["H", "4e", -0.0406, 0.218, 0.9043], ["H", "4e", 0.1153, 0.1296, 0.4715], ["H", "4e", 0.3637, 0.0602, 0.1705], ["H", "4e", 0.3789, 0.0642, 0.7651], ["H", "4e", 0.5654, 0.5668, 0.9525], ["H", "4e", 0.4377, 0.623, 0.7522], ["H", "4e", 0.4665, 0.7065, 0.2411]], "relaxed_in": "r²SCAN+rVV10", "starting_structure": "a measured one from the Crystallography Open Database"}, "ground_state": {"method": "r²SCAN+rVV10", "program": "dft", "energy_above_hull_meV_per_atom": 220, "magnetic_order": "antiferromagnetic"}, "notes_on_the_results": {"notes": ["The anisotropy is not settled, since the spins' response to spin–orbit coupling comes out unstable. An unstable response may be the method's fault, or the calculated collinear order may be no minimum.", "The remaining notes are on the crystal's structure and ground state.", "The crystal's relaxation moved far from the starting structure.", "Its volume ends 8% smaller and its cell's a ends 12% shorter than in the measured structure from which it began. The calculation leaves out thermal and zero-point expansion.", "The spins lie 7.3 Å or more apart and hardly couple, so they would be paramagnetic at all but the lowest temperatures."]}, "run_times": {"this_calculation": ["r²SCAN single point with force-theorem magnetic anisotropy, stopped by an error, 2 runs (156 atoms, 6 k-points, spin-polarised): 17 to 18 min each on 16 vCPUs (AMD EPYC).", "r²SCAN single point with force-theorem magnetic anisotropy, stopped by an error (156 atoms, 6 k-points, spin-polarised): 14 min on 32 vCPUs (AMD EPYC).", "Together these used 17 vCPU-hours."]}}